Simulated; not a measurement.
{"formula": "CoPd", "space_group": "Pmma", "property": "orbital make-up of the electronic states", "method": {"name": "r²SCAN, with Löwdin's projections of the states", "program": "our DFT code", "known_error": "In our tests on 61 crystals, our DFT code and VASP agreed within 0.05 eV on a centre and 1 point on a share nine times in ten, but another choice of orbitals often changes a share by 10 to 60% of itself, and typically moves a centre by 0.1 eV, or by 0.3 for an early metal's d and 0.7 for a metal's p."}, "notes": ["Our DFT code projects the states on free atoms' orbitals, made orthogonal by Löwdin's method, and our own script averages over energy, so counts and shares are approximate.", "A shell's centre is the mean energy of the middle 80% of its filled states, over all its element's atoms, and its marks are the means around their 10% and 90% points. Its count includes its share of the bonds, so a formally empty shell has one too.", "Energies are from the Fermi level, and states are counted down to −12 eV. A shell may have gaps between its marks, so its centre is a mean and needn't be a level. Weight in a distant band can pull a mark far out, and the centre too.", "Densities of states are of both spins, and are converged to about 5%, except beside narrow peaks and in dips. Those at the Fermi level are averaged over about 0.1 eV, so beside a steep edge they take in its tail.", "The rest of the states lies in shells that aren't named, such as most elements' outer s, or in no orbital, as between the atoms. Most metals' empty p shells aren't projected on, so their neighbours' counts and shares take in part of that weight.", "The remaining notes are on the crystal's structure and ground state.", "r²SCAN puts the magnetic metals Cr, Fe and Co too low in energy beside many of their compounds, so one that has been made can seem unstable, most of all where that element is among its competing phases.", "r²SCAN can give a metal moments that are too large, or that the real one lacks, and can choose the wrong order."], "structure": {"cell": {"a": 4.269, "b": 2.648, "c": 4.648}, "sites": [["Co", "2e", 0.25, 0, 0.1557], ["Pd", "2f", 0.25, 0.5, 0.6732]], "relaxed_in": "r²SCAN", "starting_structure": "a calculated one from the Open Quantum Materials Database"}, "values": {"filled_shells": {"Co 3d": {"electrons_per_atom": 7.6, "centre_eV": -2.9, "lower_mark_eV": -5.1, "upper_mark_eV": -0.8}, "Pd 4d": {"electrons_per_atom": 9.3, "centre_eV": -3.5, "lower_mark_eV": -5.5, "upper_mark_eV": -1.4}}, "states_at_the_fermi_level_per_eV_per_atom": 0.64, "mean_states_per_eV_per_atom_in_ranges_from_the_fermi_level": {"−1.5 to 0 eV": 0.95, "−0.3 to 0 eV": 0.58, "0 to 0.3 eV": 0.92, "0 to 1.5 eV": 0.95}, "shares_at_the_fermi_level_percent": {"Co 3d": 62, "Pd 4d": 21, "the rest": 17}, "states_at_the_fermi_level_per_eV_per_atom_of_its_element": {"Co 3d": 0.79, "Pd 4d": 0.26}}, "ground_state": {"method": "r²SCAN", "program": "our DFT code", "energy_above_hull_meV_per_atom": 56, "magnetic_order": "ferromagnetic"}, "notes_on_the_results": {"notes": ["Within 1.5 eV of the Fermi level the density of states, per eV and atom and averaged over about 0.1 eV, is highest (2.13) at the lower end of that range. Within 1.5 eV of the Fermi level it is lowest (0.33) at the upper end of that range."]}, "run_times": {"this_property": ["Our DFT code, r²SCAN single point with density of states (4 atoms, 832 k-points, 5,250-point k-mesh for the density of states, spin-polarised): 27 s on 16 vCPUs (AMD EPYC)."]}}